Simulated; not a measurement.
{"material": "rutile TiO₂ with 2 Ga for Ti and 1 O vacancy in 8 formula units, in the lowest arrangement found, as a (001) film at +2% biaxial strain", "wanted": "its permittivity, soft modes and gap, as a capacitor's dielectric", "series": ["rutile TiO₂ with 2 M for Ti and 1 O vacancy in 8 formula units, in the lowest arrangement found, as a (001) film at +2% biaxial strain: M changes", "rutile TiO₂ with 2 Ga for Ti and 1 O vacancy in 8 formula units, in the lowest arrangement found, as a (hkl) film at +2% biaxial strain: the film's plane changes", "rutile TiO₂ with 2 Ga for Ti and 1 O vacancy in 8 formula units, in the lowest arrangement found, as a (001) film under biaxial strain: the strain changes"], "method": "Plane-wave PAW DFT in VASP 6.6.1 (a patched build, r10), at 0 K and without spin, in a neutral periodic cell, Ti₆Ga₂O₁₅. It has a cutoff of 600 eV, mostly the GW potentials, a correction for Pulay stress, and 16 k-points, moved a quarter of a step off Γ. The learned potential PET-MAD relaxed all 16 distinct arrangements of the added and missing atoms, and the film keeps the stress-free cell's. It then searched for distortions from 33 shaken starts, and PBEsol relaxed its lowest minimum. The arrangements had two searches, of which the second and longer favoured symmetric ones, and replaced the first only if PBEsol put it 3 meV per formula unit lower. As the cell repeats, its added Ga atoms form endless rows of sites under 4.7 Å apart. Each functional relaxed the atoms and the lattice itself, and went on downhill wherever a vibration at Γ was unstable, alone or with a strain, whose stiffness was taken from the learned potential. So only distortions with this cell's period were tried. The film is a bulk cell with no surfaces, which can stretch and shear out of its plane. Its strain is counted from the stress-free cell's lattice in the same functional, with the shear that its dopants' order gives it, and is positive in tension. Force constants are by central differences: along all 66 directions in PBEsol, and along the soft and polar ones (11 in r²SCAN+rVV10 and 17 in the LDA) in the others, with PBEsol's between the rest. Optical permittivities and Born charges are by perturbation theory, which VASP doesn't have for meta-GGAs. So each permittivity that is labelled r²SCAN+rVV10 has that functional's structure and forces, but PBEsol's optical part and Born charges on that structure. For fields of 1 MV/cm, the atoms are relaxed at fixed strain under the field's forces on their zero-field Born charges, with the symmetry that the field leaves. Gaps are on a finer mesh through Γ. A hybrid's is for the r²SCAN+rVV10 structure, as PBEsol's gap there plus the hybrid's change from it on a coarse mesh. The dielectric-dependent hybrid is PBE0 with its share of exact exchange set to 1 over PBEsol's mean optical permittivity there. In r²SCAN+rVV10 the force on an atom of Ga has a numerical ripple as it crosses the real-space grid. That was measured by sliding the whole crystal rigidly, at one k-point, and taken off the force constants, though some of it remains in the structure and in the values in a field. ", "definitions": "Permittivities are relative and at fixed strain, for one domain with classical ions at 0 K, and have no part from moving walls, hopping defects or carriers. a, b and c are the conventional axes of the ideal rutile structure, as this cell deforms them. Where it shears them, values along a, b and c are along the three perpendicular directions that lie nearest to them. A mean is a third of the trace. A numerical range is for every force constant being 0.1 eV/Å² stiffer or softer, and a permittivity is given as over a value where a direction that carries a dipole is too flat to resolve. The permittivity between two fields is the change in electric displacement over the change in field, each applied to the relaxed cell. An axis's soft mode is the lowest transverse vibration that gives at least a tenth of the ions' permittivity along it, or else the one that gives most. Where several give about a tenth, a slight change in the forces can change which that is. Even with no strain, a film's plane can split equal vibrations, and so their share. A negative frequency is an imaginary one. A polar distortion is one that allows a polarisation which the ions on their ideal sites wouldn't, and may be only a dopant's off-centring. Shifts are from the nearest ideal sites, less the anions' mean shift. Their polarisation has no part from the electrons, and includes that of the atoms that move around a dopant or vacancy, which isn't ferroelectricity. Space groups hold within 0.012 Å, and coordinations are Hoppe's effective ones. A cell's framework is the bonds of the cations on Ti's sites, up to 1.3 times each one's mean length. The cell counts as its phase while it keeps most of the ideal framework's bonds, gains few others, and keeps roughly its shape, so it may be tilted, distorted, or rebuilt around a dopant.", "known_errors": ["Against measurements, where the first method is judged by marks that were set beforehand. In these checks alone, a cell with any polar distortion counts as having a 1/ε of 0, since none of the measured crystals is ferroelectric.", "1/ε of rutile, anatase, SnO₂ and GeO₂ at room temperature, in r²SCAN+rVV10, PBEsol and the LDA: 7 values are off by a mean 27%, 31% and 21%, or with signs −23%, −31% and −19% (mark 20%). That misses.", "1/ε of rutile, titanates and BaZrO₃ under 50 K, in r²SCAN+rVV10, PBEsol and the LDA: 6 values are off by a mean 32%, 49% and 31%, or with signs −27%, −49% and −2.7% (mark 20%). That misses.", "1/ε between undoped oxides or their axes, in r²SCAN+rVV10, PBEsol and the LDA: 20 changes are off by 23%, 24% and 26% of their mean size (mark 50%); the sign is right in 20, 20 and 20 of 20 (mark 80%). That passes. Scored again afterwards, with each polar cell's own permittivity: 20 changes are off by 24%, 26% and 26% of their mean size; the sign is right in 20, 19 and 20 of 20.", "1/ε with doping or alloying, in rutile, perovskites and MgO, where Al in rutile has only a sign, in r²SCAN+rVV10, PBEsol and the LDA: 7 changes are off by 132%, 122% and 136% of their mean size (mark 50%); the sign is right in 8, 5 and 7 of 10 (mark 80%). That misses. Scored again afterwards, with each polar cell's own permittivity: 7 changes are off by 62%, 72% and 63% of their mean size; the sign is right in 8, 6 and 7 of 10.", "Anatase's soft mode under strain, with no measurement on strained rutile, in r²SCAN+rVV10, PBEsol and the LDA: 3 changes are off by 113%, 121% and 62% of their mean size (mark 50%); the sign is right in 3, 3 and 3 of 3 (mark 100%). That misses.", "SrTiO₃'s permittivity between ±1 MV/cm at room temperature, from a fit that is probably extrapolated, and which of two directions in rutile a field lowers more, in r²SCAN+rVV10, PBEsol and the LDA: 1 value is off by 39%, 54% and 17%, or with signs 39%, 54% and 17% (mark 30%); the sign is right in 1, 1 and 1 of 1 (mark 100%). That misses.", "Undoped oxides' soft modes at room temperature, in r²SCAN+rVV10, PBEsol and the LDA: 11 values are off by a mean 17%, 27% and 15%, or with signs −14%, −27% and −9% (mark 15%). That misses.", "Lattice constants from rutile to RuO₂, IrO₂ and SnO₂, in r²SCAN+rVV10, PBEsol and the LDA: 6 changes are off by 10%, 17% and 16% of their mean size (mark 20%); the sign is right in 6, 6 and 6 of 6 (mark 100%). That passes.", "Undoped oxides' lattice constants at room temperature, in r²SCAN+rVV10, PBEsol and the LDA: 12 values are off by a mean 0.2%, 0.3% and 1.2%, or with signs −0.2%, −0.3% and −1.2% (mark 0.5%). That passes.", "Undoped oxides' optical permittivity, which for the first method is PBEsol's on its structure, in r²SCAN+rVV10, PBEsol and the LDA: 7 values are off by a mean 15%, 16% and 15%, or with signs 15%, 16% and 15% (mark 10%). That misses.", "Undoped oxides' gaps, mostly optical ones, in HSE06, the dielectric-dependent hybrid, r²SCAN+rVV10, PBEsol and the LDA: 18 values are off by a mean 8%, 6%, 29%, 42% and 40%, or with signs −2.6%, 3.0%, −29%, −42% and −40% (mark 10%); 11 changes are off by 38%, 20%, 38%, 48% and 43% of their mean size (mark 50%); the sign is right in 10, 11, 10, 9 and 10 of 11 (mark 80%). That passes.", "Undoped rutile TiO₂ is much too soft here. Its permittivity in r²SCAN+rVV10 is about 270 along a and 440 along c, against a measured 90 and 167 at room temperature, and 115 and 251 at 4 K (Samara and Peercy). So it probably turns polar too readily with strain or dopants. In PBEsol even the stress-free crystal distorts, by its vibration at (½, ½, ¼), which the real one doesn't.", "A ferroelectric cell's permittivity is that of one frozen domain. So a dopant or strain that makes it more polar can lower it here, and yet raise it at room temperature, by bringing the Curie point nearer. No such permittivity has a check against measurements.", "A finer k-mesh moved a soft mode's force constant by up to 0.1 eV/Å² in rutile, anatase and SrTiO₃, which is about 3% of a permittivity of 100, and 30% of one of 1,000. Equivalent axes can differ by as much. Four cases were repeated whole on finer meshes, which moved their gaps by under 1%.", "In the first 63 repeats in Quantum ESPRESSO, with other potentials, PBEsol's 1/ε differed by a median 3%. Soft crystals differed more: KTaO₃'s permittivity was about 330 here and 2,500 there, and BaO's 109 and 75.", "A doped cell is one arrangement, and not an average over them. So the arrangement, and the cell's shape, can decide the sign of a change, and of a trend with the share.", "The learned potential slightly favours polar forms. Of the first 135 cells that were searched again from another seed, two ended lower, by 1 and 4 meV per formula unit. "], "doubts": ["Some of these results are doubtful; see the notes after them."], "static_permittivity_normal_to_the_film": {"r²SCAN+rVV10": 51.8, "PBEsol": 55.0, "LDA": 52.7}, "static_permittivity_along_a_b_c": {"r²SCAN+rVV10": [92.1, 126, 51.9], "PBEsol": [78.3, 128, 55.1], "LDA": [226, 257, 52.8]}, "mean_static_permittivity": {"r²SCAN+rVV10": 89.8, "PBEsol": 87.3, "LDA": 178}, "principal_static_permittivities": {"r²SCAN+rVV10": [49.9, 89.0, 131], "PBEsol": [53.0, 80.4, 128], "LDA": [51.6, 94.4, 389]}, "optical_permittivity_along_a_b_c": {"PBEsol on the r²SCAN+rVV10 structure": [5.81, 5.93, 6.89], "PBEsol": [5.7, 5.86, 6.82], "LDA": [5.94, 5.98, 6.96]}, "normal to the film": {"static_permittivity's_numerical_range": {"r²SCAN+rVV10": [50.9, 52.8], "PBEsol": [53.9, 56.3], "LDA": [51.9, 53.8]}, "permittivity_between_fields_of_±1_MV_per_cm": {"r²SCAN+rVV10": 51.5, "PBEsol": 55.1, "LDA": 52.7}, "polarisation_gained_in_each_field_uC_per_cm2": {"r²SCAN+rVV10": [4.43, 4.52], "PBEsol": [4.75, 4.83], "LDA": [4.57, 4.59]}, "energy_stored_in_each_field_J_per_cm3": {"r²SCAN+rVV10": [2.2, 2.27], "PBEsol": [2.36, 2.42], "LDA": [2.28, 2.29]}}, "soft_mode_along_a_b_c_per_cm": {"r²SCAN+rVV10": [62, 62, 142], "PBEsol": [74, 59, 136], "LDA": [28, 28, 145]}, "its_share_of_the_ions'_permittivity": {"r²SCAN+rVV10": [0.18, 0.27, 0.24], "PBEsol": [0.44, 0.46, 0.25], "LDA": [0.58, 0.6, 0.16]}, "the_cell's_lowest_and_highest_optical_vibration_per_cm": {"PBEsol": [59, 838]}, "gap_eV": {"r²SCAN+rVV10": 2.51, "PBEsol": 2.14, "LDA": 2.08, "HSE06": 3.72, "dielectric-dependent hybrid": 3.63}, "dielectric-dependent_hybrid's_share_of_exact_exchange": 0.161, "space_group": {"r²SCAN+rVV10": "P1, with a polar distortion", "PBEsol": "P1, with a polar distortion", "LDA": "P1, with a polar distortion"}, "a_b_c_A": {"r²SCAN+rVV10": [4.673, 4.673, 2.938], "PBEsol": [4.685, 4.688, 2.932], "LDA": [4.641, 4.641, 2.907]}, "angles_deg": {"r²SCAN+rVV10": [89.7, 89.7, 88.2], "PBEsol": [89.6, 89.7, 88.1], "LDA": [89.7, 89.7, 88.2]}, "volume_per_formula_unit_A3": {"r²SCAN+rVV10": 32.06, "PBEsol": 32.18, "LDA": 31.3}, "mean_polar_shift_of_Ti_along_a_b_c_A": {"r²SCAN+rVV10": [0.071, 0.04, -0.071], "PBEsol": [0.074, 0.025, -0.078], "LDA": [0.057, 0.046, -0.073]}, "polarisation_of_the_ions'_shifts_by_formal_charges_uC_per_cm2": {"r²SCAN+rVV10": 11.5, "PBEsol": 12.1, "LDA": 11.0}, "as_a_film": {"normal_along_a_b_c": [0.0, 0.0, 1.0], "mean_stress_in_the_plane_GPa": {"r²SCAN+rVV10": 5.6, "PBEsol": 5.0, "LDA": 5.8}, "energy_over_the_stress-free_cell_meV_per_formula_unit": {"r²SCAN+rVV10": 23.1, "PBEsol": 20.8, "LDA": 23.3}}, "what_explains_them_in_r²SCAN+rVV10": {"by_element": {"Ga": {"mean_bond_A": 1.931, "shortest_bond_A": 1.859, "coordination": 4.9, "largest_shift_A": 0.39, "mean_PBEsol_born_charge_along_a_b_c_e": [3.16, 3.21, 3.99]}, "Ti": {"mean_bond_A": 1.945, "shortest_bond_A": 1.733, "coordination": 5.5, "largest_shift_A": 0.31, "mean_PBEsol_born_charge_along_a_b_c_e": [5.45, 5.6, 6.56]}, "O": {"largest_shift_A": 0.24, "mean_PBEsol_born_charge_along_a_b_c_e": [-2.6, -2.67, -3.16]}}, "framework's_bonds": {"ideal": 45, "lost": 0, "new": 0}, "cations_on_the_sites_beside_each_anion_vacancy": ["Ga Ga Ti"], "valence_edge": {"over_the_mean_potential_at_the_oxygen_cores_eV": 122.63, "elements'_shares": {"O": 0.97}}, "conduction_edge": {"over_the_mean_potential_at_the_oxygen_cores_eV": 125.13}}, "changes": {"from": "rutile TiO₂ with 2 Ga for Ti and 1 O vacancy in 8 formula units, in the lowest arrangement found, as a (001) film at 0% biaxial strain", "1000 over the static permittivity normal to the film": {"r²SCAN+rVV10": 1.0, "PBEsol": 1.3, "LDA": 0.1, "methods_agree_on_the_sign": "too close to tell"}, "1000 over the mean static permittivity": {"r²SCAN+rVV10": 6.6, "PBEsol": 0.9, "LDA": -4.1, "methods_agree_on_the_sign": "no"}, "the permittivity between fields of ±1 MV/cm normal to the film": {"r²SCAN+rVV10": -3.1, "PBEsol": -4.1, "LDA": 0.1, "methods_agree_on_the_sign": "too close to tell"}, "the gap, in eV": {"r²SCAN+rVV10": 0.06, "PBEsol": 0.07, "LDA": 0.05, "HSE06": 0.03, "dielectric-dependent hybrid": 0.09, "methods_agree_on_the_sign": "yes"}}, "r²SCAN+rVV10_structure": {"cell_A": [[4.746, 4.747, 0.017], [4.598, -4.598, 0.0], [-4.691, -0.096, -5.884]], "fractional_positions": {"Ga": "0.3866 0.8605 0.7211; 0.9381 0.9986 0.9971", "Ti": "0.1372 0.6385 0.2566; 0.8745 0.3896 0.7734; 0.2711 0.2587 0.4946; 0.6726 0.1395 0.2866; 0.7745 0.7558 0.5043; 0.4860 0.4880 0.9957", "O": "0.3727 0.1782 0.7492; 0.3724 0.5685 0.7471; 0.0580 0.7497 0.5003; 0.4464 0.7391 0.4795; 0.1208 0.3138 0.2445; 0.1199 0.9278 0.2436; 0.1934 0.4987 0.9991; 0.8739 0.0695 0.7527; 0.8742 0.6817 0.7537; 0.5590 0.2487 0.4975; 0.9556 0.2528 0.5074; 0.6218 0.4240 0.2466; 0.6582 0.9987 0.0005; 0.6237 0.8210 0.2492; 0.8043 0.4986 0.9996"}}, "notes_on_the_results": {"doubts": ["In r²SCAN+rVV10, PBEsol and the LDA the cell is polar, so its permittivity may be a frozen ferroelectric's, and far from that at room temperature."]}, "run_times": ["a search with the learned potential PET-MAD, 2 runs (23 atoms): 65 to 77 s each on 16 vCPUs (AMD EPYC, Intel Xeon).", "a search with the learned potential PET-MAD (23 atoms): 175 s on 32 vCPUs (AMD EPYC).", "PBEsol relaxation in VASP, 10 runs (23 atoms): 170 to 576 s each on 16 vCPUs (AMD EPYC, Intel Xeon).", "PBEsol forces on displaced atoms in VASP, 20 runs (23 atoms): 584 to 1,458 s each on 16 vCPUs (AMD EPYC, Intel Xeon).", "r²SCAN+rVV10 relaxation in VASP, 4 runs (23 atoms): 940 to 1,376 s each on 16 vCPUs (AMD EPYC).", "PBEsol permittivity and Born charges by perturbation theory in VASP, 4 runs (23 atoms): 812 to 1,262 s each on 16 vCPUs (AMD EPYC, Intel Xeon).", "r²SCAN+rVV10 forces on displaced atoms in VASP, 14 runs (23 atoms): 464 to 1,216 s each on 16 vCPUs (AMD EPYC, Intel Xeon).", "r²SCAN+rVV10 forces on a crystal that slides across the grid in VASP, 4 runs (23 atoms): 586 to 1,202 s each on 16 vCPUs (AMD EPYC).", "r²SCAN+rVV10 relaxation under constant forces in VASP, 6 runs (23 atoms): 912 to 1,946 s each on 16 vCPUs (AMD EPYC).", "PBEsol relaxation under constant forces in VASP, 4 runs (23 atoms): 214 to 706 s each on 16 vCPUs (AMD EPYC, Intel Xeon).", "LDA relaxation in VASP, 2 runs (23 atoms): 571 to 623 s each on 16 vCPUs (AMD EPYC).", "LDA forces on displaced atoms in VASP, 4 runs (23 atoms): 452 to 1,078 s each on 16 vCPUs (AMD EPYC, Intel Xeon).", "LDA permittivity and Born charges by perturbation theory in VASP, 2 runs (23 atoms): 716 to 772 s each on 16 vCPUs (AMD EPYC).", "LDA relaxation under constant forces in VASP, 4 runs (23 atoms): 279 to 478 s each on 16 vCPUs (AMD EPYC).", "r²SCAN+rVV10 levels on a fine mesh in VASP (23 atoms): 552 s on 16 vCPUs (AMD EPYC).", "PBEsol levels on a fine mesh in VASP, 3 runs (23 atoms): 160 to 356 s each on 16 vCPUs (AMD EPYC, Intel Xeon).", "LDA levels on a fine mesh in VASP (23 atoms): 211 s on 16 vCPUs (AMD EPYC).", "HSE06 single point in VASP, 2 runs (23 atoms): 489 to 617 s each on 32 vCPUs (AMD EPYC, Intel Xeon).", "dielectric-dependent hybrid single point in VASP (23 atoms): 502 s on 32 vCPUs (AMD EPYC)."]}